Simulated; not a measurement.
{"formula": "Ta3SiTe6", "space_group": "Pnma", "property": "electric field gradients and quadrupole couplings", "method": {"name": "r²SCAN+rVV10", "program": "dft", "known_error": "In our tests on 74 crystals, 83 quadrupole couplings of various elements lay typically 10% from the measured ones, and within 25% four times in five, though small ones can be far off."}, "notes": ["The gradients are for atoms at rest. Vzz is the tensor's principal value of largest size. A coupling is the size of eQVzz/h, for the isotope's tabulated quadrupole moment Q (Stone, IAEA, INDC(NDS)-0833, 2021). A site's number counts its element's sites in the structure's order.", "Spin–orbit coupling is left out, which can move the gradients at and beside Ta and Te. In our tests it moved some heavy elements' by next to nothing, and Bi's in Bi₂Se₃ by over half."], "caution": "Some of these results are doubtful; see the notes after them.", "values": {"sites": {"Ta1": {"Vzz_1e21_V_per_m2": -24.3, "asymmetry": 0.01, "Vzz_axis": "towards a neighbouring Ta", "isotope": "181Ta", "quadrupole_coupling_size_MHz": 1864, "highest_NQR_line_MHz": 399}, "Ta2": {"Vzz_1e21_V_per_m2": -21.7, "asymmetry": 0.31, "Vzz_axis": "towards a neighbouring Ta", "isotope": "181Ta", "quadrupole_coupling_size_MHz": 1666, "highest_NQR_line_MHz": 354}, "Ta3": {"Vzz_1e21_V_per_m2": 9.29, "asymmetry": 0.32, "Vzz_axis": "at 46° to its shortest bond (to Te)", "isotope": "181Ta", "quadrupole_coupling_size_MHz": 712, "highest_NQR_line_MHz": 151}, "Si": {"Vzz_1e21_V_per_m2": -7.19, "asymmetry": 0.59}, "Te1": {"Vzz_1e21_V_per_m2": -16.2, "asymmetry": 0.49}, "Te2": {"Vzz_1e21_V_per_m2": -10.6, "asymmetry": 0.9}, "Te3": {"Vzz_1e21_V_per_m2": -17.4, "asymmetry": 0.79}}}, "structure": {"cell": {"a": 6.366, "b": 14.222, "c": 11.506}, "sites": [["Ta", "4c", 0.0303, 0.25, 0.188], ["Ta", "4c", 0.3056, 0.25, 0.5316], ["Ta", "4c", 0.3339, 0.25, 0.8358], ["Si", "4c", 0.4252, 0.25, 0.0751], ["Te", "8d", 0.1476, 0.1223, 0.998], ["Te", "8d", 0.153, 0.1171, 0.6816], ["Te", "8d", 0.2018, 0.1185, 0.3437]], "relaxed_in": "r²SCAN+rVV10", "starting_structure": "a calculated one from the Materials Project"}, "ground_state": {"method": "r²SCAN+rVV10", "program": "dft", "energy_above_hull_meV_per_atom": 0, "magnetic_order": "none"}, "notes_on_the_results": {"notes": ["By Löwdin's projections, Ta1's d orbitals hold 4.18 electrons, and dxy + dx²−y² − (dxz + dyz)/2 − dz² is −0.29, with z along the axis of Vzz; Ta2's d orbitals hold 4.19 electrons, and dxy + dx²−y² − (dxz + dyz)/2 − dz² is −0.20, with z along the axis of Vzz; Ta3's d orbitals hold 4.13 electrons, and dxy + dx²−y² − (dxz + dyz)/2 − dz² is +0.10, with z along the axis of Vzz. These counts move charge from anions to cations, so they compare only between sites with like neighbours, and to about 0.03 electron. A positive imbalance makes Vzz more positive, but uneven p orbitals, which aren't counted, often outweigh it.", "At Si, Te1, Te2 and Te3, a coarser mesh of k-points may change the gradient by up to a quarter, or by 0.04 × 10²¹ V/m² where it is small.", "Where the asymmetry is near 1, Vzz's sign and axis say little.", "The remaining notes are on the crystal's structure and ground state.", "The ground state's Fermi level lies about 0.6 eV below a gap of about 0.3 eV, with 4 holes between them for every 40 atoms."]}, "run_times": {"this_property": ["r²SCAN+rVV10 single point with electric field gradients, 2 runs (40 atoms): 67 s (108 k-points) and 80 s (60 k-points) on 16 vCPUs.", "r²SCAN+rVV10 single point (40 atoms, 96 k-points): 85 s on 16 vCPUs (AMD EPYC).", "Together these used 62 vCPU-minutes."]}}